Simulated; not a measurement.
{"formula": "Y2MnIr3Ge4", "space_group": "P-4m2", "property": "orbital make-up of the electronic states", "method": {"name": "r²SCAN, with Löwdin's projections of the states", "program": "our DFT code", "known_error": "In our tests on 61 crystals, our DFT code and VASP agreed within 0.05 eV on a centre and 1 point on a share nine times in ten, but another choice of orbitals often changes a share by 10 to 60% of itself, and typically moves a centre by 0.1 eV, or by 0.3 for an early metal's d and 0.7 for a metal's p."}, "notes": ["Our DFT code projects the states on free atoms' orbitals, made orthogonal by Löwdin's method, and our own script averages over energy, so counts and shares are approximate.", "A shell's centre is the mean energy of the middle 80% of its filled states, over all its element's atoms, and its marks are the means around their 10% and 90% points. Its count includes its share of the bonds, so a formally empty shell has one too.", "Energies are from the Fermi level, and states are counted down to −12 eV, or −17 for Y 4d, Ge 4s and Ge 4p. A shell may have gaps between its marks, so its centre is a mean and needn't be a level. Weight in a distant band can pull a mark far out, and the centre too.", "Densities of states are of both spins, and are converged to about 5%, except beside narrow peaks and in dips. Those at the Fermi level are averaged over about 0.1 eV, so beside a steep edge they take in its tail.", "The rest of the states lies in shells that aren't named, such as most elements' outer s, or in no orbital, as between the atoms. Most metals' empty p shells aren't projected on, so their neighbours' counts and shares take in part of that weight.", "The d shell of Y is wide enough to take in part of the neighbours' states, so its weight in the filled states and at the Fermi level can be too high.", "These states are calculated without spin–orbit coupling, which would split Ir 5d.", "The remaining notes are on the crystal's structure and ground state.", "r²SCAN can give a metal moments that are too large, or that the real one lacks, and can choose the wrong order."], "structure": {"cell": {"a": 4.137, "c": 10.442}, "sites": [["Y", "2g", 0, 0.5, 0.2542], ["Mn", "1a", 0, 0, 0], ["Ir", "1b", 0.5, 0.5, 0], ["Ir", "2g", 0, 0.5, 0.6277], ["Ge", "1c", 0.5, 0.5, 0.5], ["Ge", "1d", 0, 0, 0.5], ["Ge", "2g", 0, 0.5, 0.8601]], "relaxed_in": "r²SCAN", "starting_structure": "a calculated one from the Alexandria database"}, "values": {"filled_shells": {"Y 4d": {"electrons_per_atom": 2.0, "centre_eV": -2.68, "lower_mark_eV": -8.0, "upper_mark_eV": -0.3}, "Mn 3d": {"electrons_per_atom": 5.6, "centre_eV": -3.0, "lower_mark_eV": -4.6, "upper_mark_eV": -1.1}, "Ir 5d": {"electrons_per_atom": 8.1, "centre_eV": -3.11, "lower_mark_eV": -5.4, "upper_mark_eV": -1.2}, "Ge 4s": {"electrons_per_atom": 1.4, "centre_eV": -9.56, "lower_mark_eV": -11.4, "upper_mark_eV": -4.7}, "Ge 4p": {"electrons_per_atom": 2.9, "centre_eV": -3.92, "lower_mark_eV": -6.8, "upper_mark_eV": -0.8}}, "states_at_the_fermi_level_per_eV_per_atom": 0.51, "mean_states_per_eV_per_atom_in_ranges_from_the_fermi_level": {"−1.5 to 0 eV": 0.57, "−0.3 to 0 eV": 0.53, "0 to 0.3 eV": 0.46, "0 to 1.5 eV": 0.45}, "shares_at_the_fermi_level_percent": {"Ir 5d": 29, "Ge 4p": 26, "Y 4d": 25, "Mn 3d": 11, "Ge 4s": 2, "the rest": 7}, "states_at_the_fermi_level_per_eV_per_atom_of_its_element": {"Y 4d": 0.64, "Mn 3d": 0.55, "Ir 5d": 0.5, "Ge 4s": 0.029, "Ge 4p": 0.33}}, "ground_state": {"method": "r²SCAN", "program": "our DFT code", "energy_above_hull_meV_per_atom": 43, "magnetic_order": "antiferromagnetic"}, "notes_on_the_results": {"notes": ["Within 1.5 eV of the Fermi level the density of states, per eV and atom and averaged over about 0.1 eV, is highest (0.77) at the upper end of that range. Within 1.5 eV of the Fermi level it is lowest (0.30) at +0.75 eV."]}, "run_times": {"this_property": ["Our DFT code, r²SCAN single point with density of states (20 atoms, 180 k-points, 896-point k-mesh for the density of states, spin-polarised): 4.9 min on 16 vCPUs (AMD EPYC)."]}}